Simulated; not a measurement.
{"formula": "TbAuGe", "space_group": "P6_3mc", "property": "surface energy and work function", "of": {"face": "(0 0 0 1)", "terminations": ["half a plane of Tb, with Au at 1.59 Å beneath it as cut", "half a plane of Tb, with Ge at 1.55 Å beneath it as cut"]}, "method": {"name": "r²SCAN on a slab", "program": "our DFT code", "known_error": "In our r²SCAN tests, work functions were 0.2 eV too low on average and up to 0.7 (37 faces of 16 crystals), and five elements' mean surface energies within 21% of measurement; compounds' are untested."}, "notes": ["The surface stress is rough: in our test on one face of a metal, it went from 0.8 to 1.9 N/m with the mesh and the thickness.", "The cut leaves half of one plane on each side, and a face that ends in a whole plane can have very different values.", "The slab's two sides differ, so its energy and stress are their means, and any pair of numbers is in the order of the terminations.", "The slab is bare and stoichiometric. A learned potential (PET-OMat) chose its cut and starting positions, from which r²SCAN relaxed it, with its middle held. A reconstruction may have been missed, and no other thickness was tried.", "The values leave out spin–orbit coupling.", "The remaining notes are on the crystal's structure and ground state.", "Tb is calculated as trivalent, with its 4f electrons held in the core, so their moment and levels are left out. Its PAW file is pslibrary's, regenerated with an added f projector that was set by agreement with VASP.", "The ground state's values with spin–orbit coupling are our DFT code's without it, plus the changes that VASP finds in r²SCAN, since our DFT code can't add it with our PAW files that hold 4f electrons in the core."], "structure": {"cell": {"a": 4.429, "c": 7.402}, "sites": [["Tb", "2a", 0, 0, 0], ["Au", "2b", "1/3", "2/3", 0.215], ["Ge", "2b", "1/3", "2/3", 0.791]], "relaxed_in": "r²SCAN", "starting_structure": "a calculated one from the Materials Project", "slab": {"atoms": 24, "thickness_A": 14.8, "surface_cell": {"a": 4.43, "b": 7.67, "gamma": 90.0}}}, "values": {"mean_surface_energy_J_per_m2": 1.43, "work_function_eV": [2.41, 2.51], "mean_tensile_surface_stress_averaged_over_directions_N_per_m": 1.1, "outer_atoms_move_out_from_slab_middle_A": [{"Tb": -0.29}, {"Tb": -0.26}]}, "ground_state": {"method": "r²SCAN", "program": "our DFT code", "energy_above_hull_meV_per_atom": 0, "magnetic_order_without_4f_moments": "none"}, "notes_on_the_results": {"notes": ["The cut breaks 17.7 Tb–Au (3.01 to 3.31 Å), 17.7 Tb–Ge (2.99 to 3.34 Å) and 5.9 Tb–Tb (3.70 Å) bonds per nm², besides 5.9 Au–Ge (3.14 Å) contacts, for the two new faces together.", "Another cut of this face gives 1.41 J/m², as the mean of its two sides."]}, "run_times": {"this_property": ["The learned potential PET-OMat, first guess at the structure, which DFT may not use (6 atoms): 12 s on 4 vCPUs (AMD EPYC).", "The learned potential PET-OMat, screening and relaxations of candidate slabs, 3 runs (at most 112 atoms): from 32 s (1 face) to 3.6 min (12 faces) on 16 vCPUs (AMD EPYC), summing to 4.8 min.", "Our DFT code, r²SCAN relaxation in a fixed cell, 6 runs (cell with vacuum): from 20 s (12 atoms, 81 k-points, 4 steps) to 6.8 min (60 atoms, 20 k-points, 6 steps) on 16 vCPUs (Intel Xeon), summing to 15 min.", "Our DFT code, r²SCAN single point, 7 runs: from 50 s (12 atoms, 936 k-points) to 7.5 min (60 atoms, 42 k-points, cell with vacuum) on 16 vCPUs (Intel Xeon), summing to 18 min.", "Our DFT code, r²SCAN single point, 4 runs: from 25 s (6 atoms, 1,521 k-points) to 3.1 min (6 atoms, 1,950 k-points) on 4 vCPUs (Intel Xeon), summing to 6.2 min.", "Together these used 10 vCPU-hours.", "These runs were for 6 cuts of its faces together."]}}